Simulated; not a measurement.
{"formula": "RbO3", "space_group": "P2_1/c", "property": "lattice thermal conductivity", "of": {"temperature_K": 300}, "method": {"name": "the phonons' Boltzmann equation with three-phonon, four-phonon and isotope scattering but none by spins, and wave-like tunnelling between branches, on forces from r²SCAN", "program": "The DFT code, phono3py 4.13 and FourPhonon 1.3, with our own scripts for the force constants", "known_error": "In our tests near 300 K, some in PBEsol, crystals that were too anharmonic for this method or had imaginary modes came out at 0.3 to 4 times the measured value."}, "notes": ["The forces are those of the antiferromagnetic state that was calculated, at 0 K. Heat that the spins carry is left out, and so is their scattering of phonons. That scattering would lower the lattice's part, above all where the spins are disordered. In our test at 300 K, MnF₂, MnO and MnTe, and NiO and Fe₂O₃ with a U, came out at 0.7 to 1.4 times their measured conductivities, but Cr₂O₃ at 3.4 times.", "An element's sites are numbered in the order in which the structure lists them.", "Wavevectors q are in the reciprocal axes of the conventional cell.", "The remaining notes are on the crystal's structure and ground state.", "r²SCAN can choose the wrong magnetic order, or give one to a crystal that really has none."], "caution": "Some of these results are doubtful; see the notes after them.", "values": {"conductivity_W_per_m_K": null}, "structure": {"cell": {"a": 6.426, "b": 5.964, "c": 8.756, "beta": 122.49}, "sites": [["Rb", "4e", 0.2267, 0.2443, 0.0851], ["O", "4e", 0.0955, 0.5627, 0.7901], ["O", "4e", 0.2828, 0.7057, 0.8885], ["O", "4e", 0.3201, 0.7493, 0.5525]], "relaxed_in": "r²SCAN", "starting_structure": "a calculated one from the Materials Project"}, "ground_state": {"method": "r²SCAN", "program": "dft", "energy_above_hull_meV_per_atom": 42, "magnetic_order": "antiferromagnetic"}, "notes_on_the_results": {"notes": ["The conductivity isn't settled, since at 300 K the calculated widths of its phonons are on average 64.6% of their frequencies, counting none as over 100%, and we trust this perturbation theory only up to 8%. Without four-phonon scattering, whose calculated rates are unsure once they are so high, the mean width would be 9.2%. The fitted force constants give no imaginary phonon.", "The solution itself came to 0.63 W/(m K), as a mean over directions. That and the figures below may be far off, and count as no values. In our tests, crystals that were too anharmonic mostly came out at 0.4 to 0.9 times their measured conductivities, but CuI at 4 times. The force constants were fitted to the forces in 86 randomly displaced supercells, with Born charges found by perturbation theory with PBEsol, on the crystal as relaxed in that.", "By direction, the solution came to 0.45 W/(m K) along a, 0.50 along b and 0.80 along c, and its principal values are 0.45, 0.50 and 0.94. The lowest lies along a.", "The heat capacity is 1.89 MJ/(m³ K). In displacements as large as classical thermal motion's, the cubic forces are 22% of the harmonic ones. The strongest bonds set that figure, which says little of a loosely held atom. Over all the modes, most of which carry little heat, the phonons' widths are on average 64.6% of their frequencies, and would be 9.2% without four-phonon scattering. Four-phonon collisions make 58% of the scattering of those that carry the heat.", "Half of the heat is carried by phonons below 28 cm⁻¹, and nine tenths below 62, in a spectrum that reaches 1083 and whose widest gap runs from 209 to 634. Half is carried by free paths of over 3.1 nm, in modes that hold 0.50% of the heat capacity. Half is carried by phonons that are faster than 1.7 km/s, and half by those that live longer than 1.6 ps. These medians follow whichever modes still carry the heat, so more scattering can raise them. Those figures are of the mean over directions. In the worst one, half of the heat is carried by modes that hold 0.28% of the heat capacity, and the carriers' velocities have a median component that way of 1.2 km/s, and their lifetimes a median of 2.4 ps. In the best, those are 0.27%, 1.4 km/s and 1.6 ps.", "By frequency, 32% of the heat is carried below 20 cm⁻¹, and from there, in steps of 10 cm⁻¹, the shares are 27, 17, 9, 5, 4 and 3%, with 4% above 80. By branch, counted from the lowest at each wavevector, the first 6 carry 25, 36, 23, 3, 2 and 1%, and the other 42 together 10%.", "These are the 8 modes with the largest shares of the heat on this mesh of 405 wavevectors, each with its number of equivalent wavevectors, its frequency, speed and lifetime, and their joint share: branch 3 at q = (1/9, 1/9, 0), ×4, 29 cm⁻¹, 3.1 km/s, 2.7 ps, 4.7%; branch 3 at q = (1/9, 0, 0), ×2, 23 cm⁻¹, 3.4 km/s, 3.2 ps, 3.8%; branch 2 at q = (0, 1/9, 0), ×2, 12 cm⁻¹, 1.9 km/s, 11 ps, 3.5%; branch 2 at q = (1/9, 0, 0), ×2, 13 cm⁻¹, 1.9 km/s, 9.5 ps, 3.5%; branch 1 at q = (1/9, 0, 0), ×2, 11 cm⁻¹, 1.6 km/s, 11 ps, 2.9%; branch 2 at q = (1/9, 1/9, 0), ×4, 17 cm⁻¹, 1.8 km/s, 4.9 ps, 2.8%; branch 3 at q = (0, 1/9, 0), ×2, 17 cm⁻¹, 2.8 km/s, 3.5 ps, 2.5%; branch 2 at q = (1/9, 0, −1/5), ×2, 14 cm⁻¹, 1.7 km/s, 6.1 ps, 2.3%. The modes nearest Γ also stand for the longer waves that the mesh misses, so their shares, and those of the lowest frequencies, depend on the mesh. The four-phonon rates are sampled at random, so the lifetime and share of a mode that is scattered mostly that way can be far off.", "It would be 42% higher without four-phonon scattering, the same with one isotope of each element, and the same by relaxation times, which treat every collision as resisting the flow. Tunnelling between modes gives 81% of it, or 0.51 W/(m K), which is left out of the shares of the heat above. Our own correction for the longest sound waves, which phono3py's mesh samples poorly, gives 3% of the conductivity. In grains of 100 nm, whose walls scatter every phonon, it is 0.62 W/(m K), or 98% as much. That includes 0.51 W/(m K) of tunnelling, which was calculated again with the walls' scattering added to the modes' widths. Of the heat in those grains, tunnelling aside, half is carried below 28 cm⁻¹ and nine tenths below 63, and the lowest three branches carry 83%. With tunnelling, the conductivity within such a grain is 0.44 W/(m K) along a, 0.49 along b and 0.80 along c. Tunnelling isn't calculated again for the mean values without four-phonon scattering and with one isotope of each element, but is held at 0.51 W/(m K).", "By the fitted force constants, the lowest optical mode at Γ is 44 cm⁻¹, with 53% of its kinetic energy on Rb and 47% on O (19% on O1 and 19% on O2); and the lowest mode of the waves that double the cell, at q = (1/2, 0, 0), is 35 cm⁻¹, with 79% of its kinetic energy on Rb and 21% on O (11% on O3). Under 40 cm⁻¹ the fit can be off by tens of cm⁻¹, and can hide a weak instability. A mode can be low because its atoms are heavy, so these shares needn't show which atom is held most loosely.", "At 300 K its phonons are strongly damped. Heat then also shifts their frequencies, which is left out, and can change the value by a third or more. The widths and the four-phonon share may be too high, and the conductivity too low, since the crystal has stiff bonds, with phonons up to 1083 cm⁻¹, and where such bonds swing, as in a molecular ion, this method can overstate four-phonon scattering.", "A separate calculation of its harmonic spectrum, by frozen waves, found no imaginary mode at its own wavevectors.", "The remaining notes are on the crystal's structure and ground state.", "Where a spin is spread over several atoms, as here, the gap in r²SCAN was typically about half of HSE06's in our tests."]}, "run_times": {"this_property": ["Drawing of randomly displaced supercells: 2 s on 4 vCPUs (AMD EPYC).", "r²SCAN single point, 90 runs (spin-polarised): from 9 s (48 atoms, 2×2×2 k-mesh) to 49 s (80 atoms, 18 k-points) on 16 vCPUs (AMD EPYC), summing to 30 min.", "PBEsol single point (16 atoms, 36 k-points, spin-polarised): 16 s on 4 vCPUs (AMD EPYC).", "PBEsol single point (16 atoms, 150 k-points, spin-polarised): 13 s on 16 vCPUs (AMD EPYC).", "PBEsol relaxation (16 atoms, 60 k-points, spin-polarised, 7 steps): 16 s on 16 vCPUs (AMD EPYC).", "PBEsol single point with band energies, 2 runs (16 atoms, 150 k-points, spin-polarised): 14 s (bands at 30 k-points) and 30 s (bands at 162 k-points) on 16 vCPUs (AMD EPYC).", "PBEsol DFPT permittivity and Born charges with their ground state (16 atoms, 90 k-points, further k-points of its own for the field's response, spin-polarised): 38 s on 16 vCPUs (AMD EPYC).", "phono3py and FourPhonon, phonon Boltzmann transport with three-phonon scattering and randomly sampled four-phonon processes, after a fit of force constants to given forces (16 atoms, 405 three-phonon q-points): 5.8 min on 16 vCPUs (AMD EPYC).", "Together these used 10 vCPU-hours."]}}